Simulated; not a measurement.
{"formula": "Y2Ir3PtAl4", "space_group": "P-4m2", "property": "orbital make-up of the electronic states", "method": {"name": "r²SCAN, with Löwdin's projections of the states", "program": "our DFT code", "known_error": "In our tests on 61 crystals, our DFT code and VASP agreed within 0.05 eV on a centre and 1 point on a share nine times in ten, but another choice of orbitals often changes a share by 10 to 60% of itself, and typically moves a centre by 0.1 eV, or by 0.3 for an early metal's d and 0.7 for a metal's p."}, "notes": ["Our DFT code projects the states on free atoms' orbitals, made orthogonal by Löwdin's method, and our own script averages over energy, so counts and shares are approximate.", "A shell's centre is the mean energy of the middle 80% of its filled states, over all its element's atoms, and its marks are the means around their 10% and 90% points. Its count includes its share of the bonds, so a formally empty shell has one too.", "Energies are from the Fermi level, and states are counted down to −12 eV, or −17 for Y 4d and Al 3p. A shell may have gaps between its marks, so its centre is a mean and needn't be a level. Weight in a distant band can pull a mark far out, and the centre too.", "Densities of states are of both spins, and are converged to about 5%, except beside narrow peaks and in dips. Those at the Fermi level are averaged over about 0.1 eV, so beside a steep edge they take in its tail.", "The rest of the states lies in shells that aren't named, such as most elements' outer s, or in no orbital, as between the atoms. Most metals' empty p shells aren't projected on, so their neighbours' counts and shares take in part of that weight.", "The d shell of Y is wide enough to take in part of the neighbours' states, so its weight in the filled states and at the Fermi level can be too high.", "These states are calculated without spin–orbit coupling, which would split Ir 5d and Pt 5d."], "structure": {"cell": {"a": 4.147, "c": 10.38}, "sites": [["Y", "2g", 0, 0.5, 0.2462], ["Ir", "1a", 0, 0, 0], ["Ir", "2g", 0, 0.5, 0.6363], ["Pt", "1b", 0.5, 0.5, 0], ["Al", "1c", 0.5, 0.5, 0.5], ["Al", "1d", 0, 0, 0.5], ["Al", "2g", 0, 0.5, 0.8728]], "relaxed_in": "r²SCAN", "starting_structure": "a calculated one from the Alexandria database"}, "values": {"filled_shells": {"Y 4d": {"electrons_per_atom": 1.9, "centre_eV": -2.94, "lower_mark_eV": -6.4, "upper_mark_eV": -0.4}, "Ir 5d": {"electrons_per_atom": 8.3, "centre_eV": -2.92, "lower_mark_eV": -4.9, "upper_mark_eV": -1.6}, "Pt 5d": {"electrons_per_atom": 9.0, "centre_eV": -4.21, "lower_mark_eV": -5.9, "upper_mark_eV": -2.2}, "Al 3p": {"electrons_per_atom": 2.1, "centre_eV": -3.69, "lower_mark_eV": -6.9, "upper_mark_eV": -0.7}}, "states_at_the_fermi_level_per_eV_per_atom": 0.45, "mean_states_per_eV_per_atom_in_ranges_from_the_fermi_level": {"−1.5 to 0 eV": 0.38, "−0.3 to 0 eV": 0.44, "0 to 0.3 eV": 0.53, "0 to 1.5 eV": 0.52}, "shares_at_the_fermi_level_percent": {"Al 3p": 31, "Y 4d": 28, "Ir 5d": 25, "Pt 5d": 2, "the rest": 14}, "states_at_the_fermi_level_per_eV_per_atom_of_its_element": {"Y 4d": 0.62, "Ir 5d": 0.38, "Pt 5d": 0.11, "Al 3p": 0.34}}, "ground_state": {"method": "r²SCAN", "program": "our DFT code", "energy_above_hull_meV_per_atom": 56, "magnetic_order": "none"}, "notes_on_the_results": {"notes": ["Within 1.5 eV of the Fermi level the density of states, per eV and atom and averaged over about 0.1 eV, is highest (0.65) at +0.35 eV. Within 1.5 eV of the Fermi level it is lowest (0.25) at −1.15 eV."]}, "run_times": {"this_property": ["Our DFT code, r²SCAN single point with density of states (10 atoms, 324 k-points, 1,792-point k-mesh for the density of states): 27 s on 16 vCPUs (AMD EPYC)."]}}